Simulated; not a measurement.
{"formula": "SiP2O7", "space_group": "Pa-3", "property": "the electronic and static permittivities, Born charges and optical vibrations at Γ", "method": {"name": "the dielectric response, starting from the crystal as relaxed in B3LYP", "program": "our DFT code", "run_in": "B3LYP", "as_run": ["Our DFT code calculated the response to a field and the vibrations at Γ by perturbation theory in B3LYP, for the relaxed crystal."], "by_quantity": ["birefringence: B3LYP, of the electrons alone, at long wavelengths; in size", "refractive index: B3LYP, of the electrons alone, at long wavelengths"], "in_general": "Perturbation theory gives the electronic permittivity and, except in most magnets, the Born charges. Where it can't take the ground state's functional, another stands in. Harmonic vibrations give the ions' part. Against measurements, r²SCAN's electronic permittivity was typically 5% off (HSE06's 2%), at worst 31% high or 66% low, and the top frequency 3%. Across 120 crystals, r²SCAN's static permittivity was typically 4% off below 20, and 21% above. Our DFT code gives the electrons' response and force constants. A repeat uses VASP. Our own scripts take slopes where runs give only forces or Berry phases, impose symmetry and sum rules, find the modes, and apply Gonze and Lee's formulas.", "caveats": ["This is the small average cell, with straight P–O–P links. The real cubic crystal has a cell 27 times as large, in which most are bent."]}, "notes": ["Our DFT code calculated the response to a field and the vibrations at Γ by perturbation theory in B3LYP, for the relaxed crystal."], "values": {"electronic_permittivity": 2.51, "static_permittivity": 6.6, "refractive_index": 1.584, "birefringence": 0, "lowest_optical_vibration_at_Γ_in_cm⁻¹": 100, "highest_vibration_at_Γ_without_the_longitudinal_shift_in_cm⁻¹": 1354, "highest_vibration_at_Γ_with_the_longitudinal_shift_in_cm⁻¹": 1354}, "structure": {"cell": {"a": 7.705}, "sites": [["Si", "4a", 0, 0, 0], ["P", "8c", 0.3814, 0.3814, 0.3814], ["O", "4b", 0.5, 0.5, 0.5], ["O", "24d", 0.0609, 0.6963, 0.4011]], "relaxed_in": "B3LYP", "starting_structure": "a calculated one from the Materials Project"}, "notes_on_the_results": {"notes": ["Electronic permittivity ε∞, with the ions held: 2.51. Well below the gap and above the vibrations, the mean gives a refractive index of 1.584.", "Born charges in e, as means over directions: Si +4.61, P +3.97, O1 −1.93 (principal values −3.92, −0.94 and −0.94), O2 −1.77 (principal values −3.08, −1.13 and −1.09).", "Static permittivity, with the ions free and the cell held: 6.61. Of the 4.10 that the ions add to the mean, 1.90 comes from the vibration at 437 cm⁻¹ (kinetic energy 56% O and 38% Si), 1.15 from that at 448 cm⁻¹ (66% O, 20% Si and 15% P) and 0.44 from that at 1189 cm⁻¹ (65% O and 35% P). The polar vibrations' mean frequency, weighted by what each adds and taken over inverse squares, is 432 cm⁻¹. That leaves out those under 142 cm⁻¹, which together add only 0.05.", "Optical vibrations at Γ, without the longitudinal shift, run from 100 to 1354 cm⁻¹, and number 117. The lowest one's kinetic energy is 99% O, and the highest one's 69% O and 31% P. With the field that a long polar wave brings, the polar vibrations reach 1339 cm⁻¹ at most, so the highest frequency is still the 1354 of one that isn't polar."]}, "run_times": {"this_calculation": ["Our DFT code, B3LYP DFPT Γ-point phonons with their ground state (40 atoms, 3×3×3 k-mesh): 26 min on 32 vCPUs (Intel Xeon).", "Our DFT code, B3LYP single point (40 atoms, 2×2×2 k-mesh): 56 s on 16 vCPUs (Intel Xeon).", "Our DFT code, B3LYP DFPT permittivity and Born charges with their ground state (40 atoms, 2×2×2 k-mesh): 3.5 min on 16 vCPUs (Intel Xeon).", "Together these used 15 vCPU-hours."]}}